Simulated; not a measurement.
{"material": "amorphous SiO₂/largely crystalline HfO₂ with an oxide layer of 50% La and 50% Pm", "family": "dipole layers between amorphous silica and largely crystalline hafnia", "design": {"dopant": "La", "codopant": "Pm", "share": 50}, "added_cations_1e14_per_cm2": {"La": 3.63, "Pm": 3.63}, "method": "Learned potentials made this structure. NEP89 quenched the two films, and PET-MAD relaxed them, and then, with every mass set to 25 u, melted the middle of the stack at 5000 K, held it at 3200 K for 4.5 ps, cooled it to 1400 K in 9 ps and then to 100 K, and relaxed it. r²SCAN in our DFT code at 500 eV (PAW, Γ point, dipole correction) then relaxed it for up to 12 steps, towards 0.12 eV/Å. Atoms tagged 0 stayed where the potentials put them, and those tagged 2 moved as one body. The undoped stacks' and crystalline oxides' values were calculated beforehand in our DFT code, with the same PAW files. A threshold shift is the vacuum step of a blank, which is the same stack with a layer of HfO₂, less this stack's. The learned potential is poor for open 4f shells, so it melted La in place of Pm, and only the DFT relaxation tells the two apart. There Pm is trivalent, with its 4f electrons held in the core, so their levels are left out of the gap.", "check_against_measurements": "This method missed its check: for six elements, differences between mean shifts were 0.32 V off, where 0.25 was allowed and predicting no change gives 0.44. That supports a large change's direction, and not its size. The other quantities are unchecked. No measured shift was compared for Pm.", "limits": "There is no silicon channel, gate metal or fixed charge, and the layer was put at the interface by hand. The potentials have no explicit long-range electrostatics. PET-MAD's energies favour large dipoles more than r²SCAN's do, so it probably exaggerates differences between layers. The slab's free faces can set its gap. The melt's height is fixed by an assumed volume for each oxide, which the added thickness mostly repeats.", "note": "This is one small glass. Its step scatters from glass to glass by 0.6 to 1.2 V, depending on the layer, so only the mean of many is a prediction. A state's shares are as our DFT code divides it among the atoms, and another division would give other shares.", "caution": "Some of these results are doubtful; see the notes after them.", "zero_of_the_shifts": "The blank only adds HfO₂ to HfO₂, which should shift nothing, yet its vacuum step lies 0.26 ± 0.05 V from that of the stack with no layer, for an unknown cause. So the zero of these shifts is unsure by about that much, and those from the blank were mostly more negative than the measured ones.", "threshold_shift_of_all_cells_V": {"mean": -0.675, "standard_error": 0.064, "cells": 128, "mean_from_the_stack_with_no_layer": -0.411}, "r2SCAN": {"vacuum_step_hafnia_less_silica_eV": -1.433, "slab_gap_eV": 4.159, "highest_filled_state_shares": {"O": 0.95, "Si": 0.02, "Hf": 0.01, "La": 0.01, "Pm": 0.01}, "lowest_empty_state_shares": {"O": 0.39, "Si": 0.0, "Hf": 0.6, "La": 0.0, "Pm": 0.0}, "threshold_shift_V": -0.57, "largest_force_left_eV_per_angstrom": 0.359, "dopants": {"La": {"effective_coordination_number": 5.55, "oxygen_bond_angstrom": 2.447, "share_of_its_oxygens_on_Si": 0.77, "share_of_its_oxygens_on_Hf": 0.27}, "Pm": {"effective_coordination_number": 5.69, "oxygen_bond_angstrom": 2.396, "share_of_its_oxygens_on_Si": 0.52, "share_of_its_oxygens_on_Hf": 0.62}}, "Si_O_Si_bridges": 39, "oxygens_on_one_Si": 18, "O_O_bonds": 0}, "structure_from_the_learned_potentials": {"cell_angstrom": [10.5, 10.5, 30.0], "elements": "O O Si O Si Si Si O O O O Si O O O O O O O Si O Si O Si O Si Si O O Si O Si O O O O O Si O O Si O Si Si O O Si O O O O Si Si O O O Si O Si O O O O O O O O Si O Si Si O Hf O O Hf O Hf O O Hf O Hf O O O O O Hf Hf O O Hf O O O O Hf O O Hf O O O O O O O Hf Hf O O O O Hf O Hf O Hf Hf O O Hf Hf Hf O O Hf O O Hf O Hf O O O O Hf O Hf O O O O La O O O Pm O O O La Pm O O O Pm O O O La Pm La", "tags": "01110001101101101001010101101101101111000100010111111011000110001001110122111111122221211221121121211211112212212122222112221121222221112211212111111111111111111111", "positions_angstrom": [[1.367, 3.552, 9.222], [0.753, 3.175, 11.736], [6.719, 5.098, 9.819], [6.043, 3.383, 18.949], [2.68, 0.043, 7.427], [1.785, 3.06, 7.726], [7.221, 2.867, 6.111], [4.27, 10.216, 12.414], [8.941, 9.595, 11.205], [1.906, 1.447, 7.659], [6.41, 9.023, 11.426], [4.868, 8.814, 12.013], [5.672, 4.278, 8.814], [10.317, 7.149, 13.525], [5.128, 7.74, 13.161], [3.459, 10.0, 8.773], [2.209, 4.108, 16.635], [0.466, 3.497, 6.801], [2.461, 7.602, 8.753], [1.049, 1.699, 12.257], [6.526, 1.433, 5.71], [0.798, 8.499, 13.661], [8.234, 2.994, 7.463], [7.449, 10.082, 10.726], [9.153, 5.465, 6.733], [6.855, 2.648, 17.722], [6.82, 1.488, 12.823], [6.089, 9.77, 6.944], [7.1, 1.051, 11.25], [3.976, 1.022, 13.306], [8.081, 5.749, 9.051], [0.059, 9.806, 10.945], [2.602, 1.635, 12.708], [5.876, 3.805, 6.324], [1.213, 1.525, 15.779], [8.932, 5.278, 12.509], [6.004, 6.154, 10.803], [1.575, 4.189, 10.764], [10.291, 7.312, 8.046], [7.688, 7.738, 7.521], [4.943, 3.433, 7.634], [7.094, 0.201, 13.731], [8.811, 6.591, 7.854], [9.366, 3.856, 6.581], [3.839, 0.305, 6.279], [3.838, 8.234, 10.897], [5.399, 0.698, 6.676], [3.126, 4.368, 11.033], [0.876, 5.569, 11.534], [6.643, 5.161, 13.447], [0.794, 9.065, 12.158], [0.005, 5.548, 12.947], [7.637, 4.26, 12.489], [5.242, 8.067, 8.734], [7.274, 3.996, 10.931], [0.337, 4.658, 14.224], [3.756, 8.474, 9.305], [8.5, 3.417, 5.191], [6.584, 8.789, 8.111], [7.771, 2.786, 13.151], [2.247, 8.237, 14.195], [1.533, 9.385, 7.13], [3.312, 3.668, 7.424], [7.314, 9.8, 9.16], [5.255, 2.024, 13.002], [0.505, 9.265, 9.523], [5.182, 1.82, 7.866], [0.012, 0.733, 14.996], [9.17, 1.295, 15.682], [3.155, 5.42, 16.298], [1.046, 8.33, 8.309], [0.598, 0.811, 10.976], [8.479, 9.49, 23.274], [4.981, 0.426, 24.802], [4.553, 5.324, 17.259], [1.492, 10.342, 19.304], [5.948, 2.415, 16.429], [4.888, 5.165, 19.371], [8.929, 5.967, 17.043], [5.094, 1.338, 20.643], [10.214, 2.483, 20.564], [10.226, 5.358, 22.993], [1.474, 4.239, 23.278], [3.229, 0.102, 22.99], [3.227, 5.349, 22.984], [6.737, 6.018, 18.82], [10.229, 0.107, 22.982], [5.092, 6.647, 20.811], [1.559, 5.151, 19.609], [6.729, 6.825, 24.375], [1.477, 0.424, 24.803], [10.417, 3.863, 18.995], [4.912, 10.253, 19.3], [1.474, 2.866, 24.753], [3.192, 1.106, 18.942], [1.43, 3.907, 21.171], [4.974, 2.868, 24.756], [8.718, 5.274, 18.99], [3.226, 2.824, 22.796], [8.415, 1.369, 20.791], [6.758, 2.551, 20.747], [8.476, 5.678, 24.809], [1.54, 9.673, 17.336], [10.5, 6.417, 19.046], [1.488, 6.6, 21.087], [3.18, 6.315, 19.272], [10.227, 8.081, 22.796], [6.728, 8.079, 22.792], [6.784, 7.768, 20.683], [10.228, 6.828, 24.381], [4.978, 5.676, 24.798], [1.529, 9.179, 21.09], [10.229, 2.831, 22.795], [8.515, 6.653, 20.596], [3.229, 6.823, 24.371], [3.228, 8.075, 22.787], [10.229, 1.574, 24.376], [6.73, 0.106, 22.985], [6.729, 1.572, 24.38], [3.262, 2.435, 20.668], [8.529, 9.157, 21.118], [8.479, 0.424, 24.802], [1.478, 9.489, 23.274], [3.228, 1.572, 24.381], [10.288, 7.722, 20.754], [6.701, 9.184, 19.271], [8.477, 8.12, 24.748], [3.268, 7.755, 20.738], [4.977, 8.117, 24.746], [8.48, 2.866, 24.75], [4.977, 4.235, 23.277], [6.729, 5.354, 22.986], [8.478, 4.241, 23.28], [3.179, 3.79, 19.223], [4.944, 9.152, 21.157], [5.007, 3.933, 21.155], [1.48, 8.118, 24.747], [4.979, 9.489, 23.274], [1.497, 1.411, 20.815], [8.601, 10.291, 19.294], [1.48, 5.677, 24.804], [10.263, 1.05, 19.046], [6.723, 2.827, 22.799], [3.852, 5.37, 14.833], [3.294, 8.84, 16.187], [8.632, 9.498, 17.388], [7.204, 7.693, 15.226], [0.013, 9.539, 14.752], [7.063, 10.402, 16.025], [8.086, 3.668, 17.473], [10.302, 9.003, 19.228], [4.951, 10.252, 17.271], [4.333, 5.526, 12.53], [10.299, 7.966, 17.014], [7.21, 1.221, 18.445], [3.865, 0.64, 14.858], [8.4, 3.933, 20.818], [3.486, 2.039, 16.716], [3.309, 9.026, 19.17], [0.074, 1.27, 13.453], [2.274, 6.747, 16.641], [7.554, 7.499, 13.069], [6.692, 5.69, 16.169], [10.38, 3.54, 16.213]]}, "structure_after_r2SCAN": {"cell_angstrom": [10.5, 10.5, 30.0], "elements": "O O Si O Si Si Si O O O O Si O O O O O O O Si O Si O Si O Si Si O O Si O Si O O O O O Si O O Si O Si Si O O Si O O O O Si Si O O O Si O Si O O O O O O O O Si O Si Si O Hf O O Hf O Hf O O Hf O Hf O O O O O Hf Hf O O Hf O O O O Hf O O Hf O O O O O O O Hf Hf O O O O Hf O Hf O Hf Hf O O Hf Hf Hf O O Hf O O Hf O Hf O O O O Hf O Hf O O O O La O O O Pm O O O La Pm O O O Pm O O O La Pm La", "tags": "01110001101101101001010101101101101111000100010111111011000110001001110122111111122221211221121121211211112212212122222112221121222221112211212111111111111111111111", "positions_angstrom": [[1.367, 3.552, 9.222], [0.921, 3.045, 11.754], [6.761, 5.021, 9.833], [6.692, 2.617, 18.607], [2.68, 0.043, 7.427], [1.785, 3.06, 7.726], [7.221, 2.867, 6.111], [4.424, 10.161, 12.172], [9.013, 9.432, 11.218], [1.906, 1.447, 7.659], [6.503, 8.845, 11.351], [4.97, 8.7, 11.945], [5.672, 4.278, 8.814], [10.354, 6.921, 13.372], [5.192, 7.726, 13.191], [3.459, 10.0, 8.773], [2.499, 3.721, 16.719], [0.466, 3.497, 6.801], [2.461, 7.602, 8.753], [1.257, 1.598, 12.335], [6.526, 1.433, 5.71], [1.053, 8.069, 13.406], [8.234, 2.994, 7.463], [7.531, 9.959, 10.732], [9.153, 5.465, 6.733], [7.354, 1.87, 17.307], [7.021, 1.252, 12.883], [6.089, 9.77, 6.944], [7.204, 0.918, 11.273], [4.172, 0.848, 13.223], [8.081, 5.749, 9.051], [0.125, 9.681, 10.986], [2.838, 1.575, 12.662], [5.876, 3.805, 6.324], [1.629, 1.044, 15.881], [9.059, 4.982, 12.413], [6.134, 6.069, 10.89], [1.682, 4.079, 10.745], [10.291, 7.312, 8.046], [7.688, 7.738, 7.521], [4.943, 3.433, 7.634], [7.357, -0.093, 13.668], [8.811, 6.591, 7.854], [9.366, 3.856, 6.581], [3.839, 0.305, 6.279], [3.891, 8.116, 10.875], [5.399, 0.698, 6.676], [3.241, 4.245, 10.963], [0.966, 5.443, 11.431], [6.777, 4.914, 13.428], [0.974, 8.776, 11.983], [0.106, 5.331, 12.836], [7.723, 4.017, 12.431], [5.242, 8.067, 8.734], [7.314, 3.845, 10.87], [0.595, 4.505, 14.097], [3.756, 8.474, 9.305], [8.5, 3.417, 5.191], [6.584, 8.789, 8.111], [7.984, 2.57, 13.122], [2.448, 7.437, 13.744], [1.533, 9.385, 7.13], [3.312, 3.668, 7.424], [7.314, 9.8, 9.16], [5.486, 1.812, 13.109], [0.505, 9.265, 9.523], [5.182, 1.82, 7.866], [0.473, 0.25, 15.044], [9.564, 0.626, 15.684], [3.57, 4.833, 16.097], [1.046, 8.33, 8.309], [0.662, 0.67, 11.156], [9.061, 8.515, 22.828], [5.563, -0.55, 24.355], [5.078, 4.558, 16.829], [2.069, 9.461, 18.89], [6.261, 1.523, 16.207], [5.462, 4.299, 19.002], [9.418, 5.265, 16.677], [5.68, 0.426, 20.183], [10.789, 1.575, 20.14], [10.808, 4.383, 22.546], [2.056, 3.264, 22.832], [3.811, -0.873, 22.543], [3.809, 4.374, 22.537], [7.255, 5.296, 18.448], [10.811, -0.868, 22.535], [5.64, 5.733, 20.44], [2.112, 4.207, 19.049], [7.31, 5.85, 23.928], [2.058, -0.551, 24.356], [10.854, 2.983, 18.568], [5.459, 9.336, 18.858], [2.056, 1.891, 24.306], [3.78, 0.235, 18.466], [2.025, 2.97, 20.661], [5.555, 1.892, 24.31], [9.242, 4.44, 18.607], [3.808, 1.848, 22.35], [9.004, 0.438, 20.414], [7.368, 1.606, 20.303], [9.057, 4.702, 24.362], [2.045, 8.926, 16.927], [11.059, 5.527, 18.571], [2.048, 5.65, 20.604], [3.746, 5.391, 18.85], [10.809, 7.106, 22.349], [7.309, 7.104, 22.345], [7.338, 6.874, 20.219], [10.81, 5.853, 23.934], [5.56, 4.701, 24.351], [2.093, 8.232, 20.68], [10.811, 1.856, 22.348], [9.091, 5.734, 20.195], [3.81, 5.847, 23.925], [3.81, 7.1, 22.341], [10.811, 0.599, 23.93], [7.311, -0.869, 22.538], [7.31, 0.597, 23.933], [3.862, 1.521, 20.239], [9.108, 8.215, 20.676], [9.061, -0.551, 24.356], [2.06, 8.514, 22.827], [3.81, 0.597, 23.934], [10.883, 6.789, 20.317], [7.287, 8.347, 18.853], [9.059, 7.144, 24.301], [3.806, 6.827, 20.297], [5.559, 7.142, 24.299], [9.062, 1.891, 24.304], [5.559, 3.259, 22.831], [7.31, 4.379, 22.54], [9.06, 3.266, 22.833], [3.828, 2.845, 18.746], [5.53, 8.218, 20.702], [5.538, 3.008, 20.735], [2.062, 7.143, 24.3], [5.561, 8.513, 22.827], [2.106, 0.486, 20.394], [9.2, 9.392, 18.876], [2.062, 4.702, 24.357], [10.84, 0.151, 18.681], [7.305, 1.852, 22.352], [3.895, 4.531, 14.56], [3.818, 8.346, 15.634], [9.253, 8.626, 16.998], [7.449, 7.298, 15.01], [0.6, 9.156, 14.568], [7.604, 9.644, 15.81], [8.464, 2.996, 16.929], [10.909, 8.102, 18.815], [5.586, 9.242, 16.857], [4.229, 5.49, 12.539], [10.955, 7.166, 16.691], [7.835, 0.474, 18.053], [3.994, 0.234, 14.689], [8.967, 3.016, 20.432], [3.859, 1.604, 16.577], [3.835, 8.148, 18.769], [0.442, 1.198, 13.664], [2.88, 6.269, 16.341], [7.64, 7.181, 12.813], [7.228, 5.268, 15.956], [10.692, 3.045, 15.84]]}, "notes_on_the_results": {"known_limit": "Where our DFT code holds a lanthanide's 4f shell in the core, it uses pslibrary's PAW files with an added f projector. That projector was set by agreement with VASP, so a repeat in VASP isn't wholly independent. "}, "run_times": ["melt and quench of 2 cells with the learned potential PET-MAD, 64 runs (164 atoms): 2,078 to 4,706 s each on 4 vCPUs (AMD EPYC, Intel Xeon).", "r²SCAN relaxation in our DFT code, 128 runs (164 atoms): 149 to 1,070 s each on 16 vCPUs (AMD EPYC, Intel Xeon).", "HSE06 single point in our DFT code, 4 runs (164 atoms): 526 to 915 s each on 16 vCPUs (AMD EPYC, Intel Xeon)."]}